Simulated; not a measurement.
{"formula": "Pd6AgAu", "space_group": "C2/m", "property": "band gap", "method": {"name": "HSE06, without phonons or spin–orbit coupling", "program": "dft", "known_error": "In our tests HSE06 closed several narrow gaps, of up to 0.3 eV, and an optical one of 0.75 eV. A zero can also be false where the real crystal has a lower symmetry."}, "caution": "The crystal's structure or ground state is in some doubt; see the notes after the results.", "structure": {"cell": {"a": 8.871, "b": 3.957, "c": 7.899, "beta": 116.45}, "sites": [["Pd", "4i", 0.2499, 0, 0.3743], ["Pd", "4i", 0.2503, 0, 0.8758], ["Pd", "4i", 0.4997, 0, 0.2492], ["Ag", "2a", 0, 0, 0], ["Au", "2c", 0, 0, 0.5]], "relaxed_in": "r²SCAN", "starting_structure": "a calculated one from the Alexandria database"}, "values": {"band_gap_eV": 0.0}, "ground_state": {"method": "r²SCAN", "program": "dft", "energy_above_hull_meV_per_atom": 11, "band_gap_eV": 0.0, "band_gap_with_spin_orbit_eV": 0.0, "magnetic_order": "ferromagnetic", "kind_of_order_is_decided_in_this_method": false}, "notes_on_the_results": {"notes": ["Neither spin has a gap at the Fermi level in HSE06.", "The remaining notes are on the crystal's structure and ground state.", "The magnetic order is undecided, since the lowest states are too close to rank with confidence. DFT often gives a metal weak moments that the real one lacks, so this one's may not be real."]}, "run_times": {"this_property": ["HSE06 single point with band energies (8 atoms, 144 k-points, bands at 15 k-points, spin-polarised): 68 s on 16 vCPUs (AMD EPYC)."]}}